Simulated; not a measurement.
{"molecule": "c-C5F8", "what": "The cross section and rate for the ionisation of octafluorocyclopentene by electrons, with its polarisability, in the gas", "formula": "C5F8", "smiles": "FC1=C(F)C(F)(F)C(F)(F)C1(F)F", "about": "Each species is calculated as one molecule in vacuum, in its lowest form found. Molecules are chosen to fill series, and some have never been made.", "series": ["The ions of unsaturated perfluorocarbons, in the gas"], "method": {"structure": "The lowest form found of the neutral, a singlet, from starts that the learned potential OrbMol-v2 proposed. It was relaxed in ωB97X-D3(BJ), in PySCF.", "cross_section": "The binary-encounter-Bethe (BEB) model of Kim and Rudd (Phys. Rev. A 50, 3954), a formula with no fitted constant, on the binding and kinetic energies of Hartree–Fock orbitals from PySCF 2.15.1. Those are in def2-TZVP. The level with the largest share (98%) of the orbital that ωB97X-D3(BJ)'s ion lacks is moved to ωB97M-V's vertical ionisation energy, as is any that lies above that, and the others keep Hartree–Fock's energies, which are often too deep. The rates depend strongly on those levels, so they're rougher than the peak. It's the total over all the ions that a collision gives, but leaves out excitation followed by autoionisation. Orbitals of like energies are listed together.", "on_G₀W₀'s_levels": "The same sum, on ωB97X-D3(BJ)'s orbitals in that basis, with their binding energies from PySCF's G₀W₀ (density-fitted, by analytic continuation), and with no level moved. Each estimates a band of the photoelectron spectrum, without spin–orbit coupling, though beyond about 20 eV a real band often breaks up into satellites. Levels that DFT puts deeper than 40 eV only keep DFT's energies, and are marked so. A level's make-up is Löwdin's, in the free atoms' orbitals.", "dipole_and_polarisability": "ωB97M-V without its VV10 term, in PySCF, with all electrons in x2c-TZVPPall and diffuse functions. The polarisability is the electronic part alone, from the dipole in small static fields."}, "checks_against_measurements": ["On 13 measured peak cross sections of main-group molecules (etchants, CO2 and halides of Si, Ga, Ge and Sn), BEB on Hartree–Fock's levels is off by a mean of 1.54 Å² (20.6%), and it misses the limits that were set beforehand (20% in values, 50% in their differences, and 85% of those with the right sign). Its mean signed error is -9.8%, and its largest is 3.71 Å². Its differences between related molecules are 38% off, and 10 of the 11 that are clearly not zero have the right sign. On those 13, BEB on G₀W₀'s levels is off by 22.7%, and misses the limits too. On 7 more (alcohols, oxides of nitrogen and C2H2), which are too few to judge, the two are off by 12.5% and 20.6%, or 16.1% and 19.5% with a rough value for SiMe4.", "The rates, and the cross sections away from the peak, aren't checked.", "On 240 measured photoelectron bands up to 20 eV, of 50 small closed-shell molecules with no metal (matched in order), G₀W₀ is off by a mean of 0.24 eV (1.6%) and at most 1.0 eV, which passes the limit of 3% that was set beforehand. On 58 measured first bands of closed shells, many with heavy atoms, G₀W₀ is off by a mean of 0.15 eV (1.3%) and at most 0.5 eV, which passes the limit of 3% that was set beforehand. Radicals' aren't checked.", "On 16 measured polarisabilities (of hydrides, halides, three metallocenes and OsO4), ωB97M-V is off by a mean of 0.31 Å³ (3.6%), which passes the limit of 6% that was set beforehand, as do its trends. Its mean signed error is -2.2%, and its largest is 0.93 Å³. Its differences between related molecules are 11% off, and 23 of the 23 that are clearly not zero have the right sign."], "vertical_ionisation_energy_eV": {"ωB97M-V": 11.45, "PBE0-D3(BJ)": 11.4, "r²SCAN-D4": 11.16, "B2GP-PLYP-D3(BJ)": 11.61}, "Hartree–Fock_orbitals_[binding_eV,kinetic_eV,electrons]": [[12.4, 49.2, 2, "moved to the ionisation energy"], [14.8, 72.9, 2], [15.8, 74.5, 2], [17.8, 80.6, 2], [18.2, 80.8, 2], [18.4, 93.8, 4], [18.9, 91.2, 4], [19.6, 88.4, 4], [20.1, 85.3, 8], [20.5, 82.8, 2], [20.9, 78.3, 2], [21.8, 76.5, 4], [22.1, 75.1, 4], [23.1, 69.5, 6], [23.7, 70.0, 2], [25.0, 63.6, 2], [25.5, 71.0, 2], [28.7, 64.6, 4], [33.5, 50.5, 2], [45.0, 105.3, 6], [46.4, 98.5, 8], [47.2, 91.0, 2], [311.7, 436.2, 10], [717.5, 1013.4, 16]], "BEB_cross_section_Å²": {"12 eV": 0.0388, "15 eV": 0.269, "20 eV": 1.02, "30 eV": 4.65, "50 eV": 9.68, "70 eV": 12.1, "100 eV": 13.4, "200 eV": 12.6, "500 eV": 8.53, "1000 eV": 5.49}, "its_peak": {"eV": 122, "Å²": 13.5}, "BEB_rate_coefficient_for_Maxwellian_electrons_m³_per_s": {"kT = 2 eV": {"value": 4.3e-17, "with_the_methods'_highest_and_lowest_ionisation_energies": [4e-17, 5e-17]}, "kT = 3 eV": {"value": 5.1e-16, "with_the_methods'_highest_and_lowest_ionisation_energies": [4.9e-16, 5.6e-16]}, "kT = 5 eV": {"value": 5.3e-15, "with_the_methods'_highest_and_lowest_ionisation_energies": [5.2e-15, 5.5e-15]}, "kT = 10 eV": {"value": 4.6e-14, "with_the_methods'_highest_and_lowest_ionisation_energies": [4.6e-14, 4.7e-14]}}, "on_G₀W₀'s_levels": {"G₀W₀_levels_[binding_eV,kinetic_eV,electrons,make-up]": [[11.7, 59.1, 2, "60% C 2p, 35% F 2p"], [13.2, 78.7, 2, "60% F 2p, 31% C 2p"], [14.0, 80.2, 2, "64% F 2p, 29% C 2p"], [15.7, 85.8, 2, "80% F 2p"], [15.8, 95.9, 4, "99% F 2p"], [16.2, 89.4, 6, "94% F 2p"], [16.9, 89.0, 4, "98% F 2p"], [17.4, 85.1, 8, "96% F 2p"], [17.8, 81.9, 2, "91% F 2p"], [18.4, 73.2, 2, "76% F 2p, 22% C 2p"], [19.7, 75.3, 6, "70% F 2p, 24% C 2p"], [20.0, 78.9, 2, "75% F 2p"], [20.5, 67.5, 4, "62% F 2p, 32% C 2p"], [20.9, 70.8, 2, "64% F 2p, 23% C 2p"], [21.4, 72.5, 2, "65% F 2p, 22% C 2p"], [22.3, 63.9, 2, "46% F 2p, 34% C 2p"], [22.7, 72.2, 2, "49% F 2p, 24% C 2p"], [25.2, 67.5, 4, "34% C 2s, 25% F 2p"], [29.0, 51.8, 2, "43% C 2s, 39% C 2p"], [38.7, 105.7, 6, "82% F 2s"], [40.1, 97.8, 8, "74% F 2s"], [40.9, 88.7, 2, "68% F 2s, 23% C 2s"], [285.0, 435.6, 10, "99% C 1s", "DFT's"], [675.5, 1012.8, 16, "100% F 1s", "DFT's"]], "BEB_cross_section_Å²": {"12 eV": 0.0173, "15 eV": 0.312, "20 eV": 1.9, "30 eV": 6.71, "50 eV": 12.5, "70 eV": 15.0, "100 eV": 16.2, "200 eV": 15.0, "500 eV": 9.97, "1000 eV": 6.37}, "its_peak": {"eV": 114, "Å²": 16.3}, "BEB_rate_coefficient_for_Maxwellian_electrons_m³_per_s": {"kT = 2 eV": 5.5e-17, "kT = 3 eV": 7.5e-16, "kT = 5 eV": 8e-15, "kT = 10 eV": 6.4e-14}, "agreement": "Its first level, at 11.71 eV, is 2% above ωB97M-V's vertical ionisation energy. Its peak is 21% above that on Hartree–Fock's levels, and its rate at kT = 3 eV is 47% above theirs."}, "in_ωB97M-V": {"dipole_moment_D": 1.04, "mean_polarisability_Å³": 9.47}, "atoms_in_ωB97X-D3(BJ)_Å": "F 0.000 0.000 0.000; C 0.103 -1.280 0.305; C 1.224 -1.995 0.417; F 2.462 -1.570 0.247; C 0.952 -3.443 0.729; F 1.742 -3.915 1.714; F 1.135 -4.229 -0.360; C -0.558 -3.430 1.145; F -0.642 -3.351 2.487; F -1.213 -4.521 0.727; C -1.133 -2.114 0.522; F -1.764 -2.381 -0.648; F -2.022 -1.516 1.341", "run_times": ["ωB97X-D3(BJ) relaxations of a neutral species, with its vibrations, and its single points in four functionals and with spin–orbit coupling, and its ions at that structure, its Hartree–Fock orbitals and its dipole in small fields, in PySCF (13 atoms): 1,381 s on 8 vCPUs (AMD EPYC).", "ωB97X-D3(BJ) single points of a neutral and its cation, with the neutral's Hartree–Fock orbitals and G0W0 levels, in PySCF (13 atoms): 182 s on 8 vCPUs (Intel Xeon)."]}